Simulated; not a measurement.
{"formula": "ZnWO4", "space_group": "C2/c", "property": "Seebeck coefficient against doping and temperature", "of": {"carriers": "holes"}, "method": {"name": "Boltzmann equation at a constant relaxation time, on HSE06's bands with spin–orbit coupling, as our own script fitted them to its levels and r²SCAN's", "program": "The DFT code and BoltzTraP2 26.3.1", "known_error": "In our only tests with gaps over 1 eV in r²SCAN, on three oxides and TiCoSb, whose gaps reach 2.2 eV, it fell short of all 14 measured coefficients, typically by a third."}, "notes": ["BoltzTraP2 interpolated the bands from 284 k-points that symmetry leaves distinct, and misses further points near the edges by about 1 meV.", "Each mass is that of one parabolic band with as many holes and the same conductivity or Seebeck coefficient.", "The values without an axis are for grains of all orientations side by side. In so low a symmetry the axes are the conductivity's principal ones, which are found anew at each doping and temperature.", "While one sign of carrier conducts, the coefficient depends on how the relaxation time changes with energy, and not on its length. The second set of values has scattering in proportion to the density of states, which in doped crystals missed measurements by more, nearly always falling short, and sometimes had the wrong sign.", "Doping only moves the Fermi level in the static crystal's bands, which is crude at 10²¹ per cm³. Phonon drag and polarons are left out, and whether the crystal can be so doped or so heated isn't calculated.", "The remaining notes are on the crystal's structure and ground state.", "In a wide-gap oxide of Ti, V, Nb, Ta, Mo or W, the gap in r²SCAN+rVV10 is typically 0 to 15% below the measured edge of absorption, by our tests."], "caution": "Some of these results are doubtful; see the notes after them.", "values": {"net_doping_per_cm3": [1e+18, 1e+19, 1e+20, 1e+21], "seebeck_coefficient_microvolt_per_K": {"300 K": [630, 432, 241, 87], "600 K": [726, 528, 332, 151], "900 K": [785, 587, 389, 201]}, "seebeck_coefficient_with_scattering_by_density_of_states_microvolt_per_K": {"300 K": [561, 364, 176, 49], "600 K": [661, 463, 268, 95], "900 K": [718, 520, 323, 136]}, "seebeck_coefficient_by_axis_microvolt_per_K": {"best conducting": {"300 K": [637, 440, 248, 95], "600 K": [735, 536, 340, 157], "900 K": [788, 589, 392, 201]}, "second": {"300 K": [614, 416, 224, 71], "600 K": [710, 512, 316, 142], "900 K": [778, 580, 383, 200]}, "third": {"300 K": [638, 440, 249, 80], "600 K": [720, 522, 325, 138], "900 K": [786, 588, 391, 206]}}, "conductivity_over_relaxation_time_1e18_per_ohm_m_s": {"300 K": [0.017, 0.17, 1.7, 13], "600 K": [0.013, 0.13, 1.3, 11], "900 K": [0.01, 0.1, 1.0, 9.1]}, "conductivity_over_relaxation_time_by_axis_1e18_per_ohm_m_s": {"best conducting": {"300 K": [0.029, 0.29, 2.9, 25], "600 K": [0.024, 0.24, 2.4, 21], "900 K": [0.019, 0.19, 1.9, 17]}, "second": {"300 K": [0.017, 0.17, 1.6, 11], "600 K": [0.012, 0.12, 1.1, 8.9], "900 K": [0.0084, 0.084, 0.83, 7.2]}, "third": {"300 K": [0.0057, 0.057, 0.56, 4.9], "600 K": [0.0045, 0.045, 0.44, 3.7], "900 K": [0.0034, 0.034, 0.33, 2.9]}}, "fermi_level_below_the_valence_band_top_eV": {"300 K": [-0.12, -0.06, 0.0, 0.1], "600 K": [-0.31, -0.19, -0.07, 0.07], "900 K": [-0.53, -0.35, -0.17, 0.02]}, "conductivity_mass_in_electron_masses": {"300 K": [1.6, 1.6, 1.7, 2.1], "600 K": [2.1, 2.1, 2.1, 2.5], "900 K": [2.7, 2.7, 2.8, 3.1]}, "seebeck_mass_in_electron_masses": {"300 K": [2.9, 2.9, 2.9, 3.0], "600 K": [3.0, 3.0, 3.0, 3.1], "900 K": [3.2, 3.2, 3.2, 3.2]}, "highest_power_factor_over_relaxation_time_1e10_W_per_m_K2_s": {"300 K": 12, "600 K": 26, "900 K": 37}, "doping_at_that_power_factor_per_cm3": {"300 K": 4e+20, "600 K": 9e+20, "900 K": 1e+21}, "seebeck_coefficient_at_that_power_factor_microvolt_per_K": {"300 K": 148, "600 K": 162, "900 K": 201}, "gap_of_these_bands_eV": 4.69}, "structure": {"cell": {"a": 6.424, "b": 12.383, "c": 4.757, "beta": 131.7}, "sites": [["Zn", "4e", 0, 0.119, 0.25], ["W", "4e", 0, 0.5914, 0.25], ["O", "8f", 0.2251, 0.4551, 0.2557], ["O", "8f", 0.2282, 0.3222, 0.7672]], "relaxed_in": "r²SCAN+rVV10", "starting_structure": "a calculated one from the Alexandria database"}, "ground_state": {"method": "r²SCAN+rVV10", "program": "dft", "energy_above_hull_meV_per_atom": 67, "magnetic_order": "none"}, "notes_on_the_results": {"notes": ["The bands are r²SCAN's, corrected by a fit to HSE06's own levels at 46 k-points. Near the edges the fit misses a point that is left out of it by about 5 meV, on average.", "The bands have a gap of 4.69 eV, against a gap of 3.53 eV in r²SCAN with spin–orbit coupling.", "Within 0.3 eV of their top, the valence bands have maxima at a point near k = (0.55, 1, −0.37) (2 valleys) and at a point near k = (0.12, 1, −0.21) (2 valleys, 0.26 eV lower). Here k is in the reciprocal axes of the conventional cell. Valleys with a barrier of under 15 meV between them count as one.", "The highest power factor is sought among the dopings of 10¹⁷ to 10²¹ per cm³ that give the coefficient the carriers' own sign, and leave the Fermi level within 0.5 eV of the gap. At 900 K it is still rising at one of those limits.", "The remaining notes are on the crystal's structure and ground state.", "The crystal lies 67 meV per atom above another structure of this formula, a measured one (COD 1520641) in space group P2/c."]}, "run_times": {"this_property": ["r²SCAN single point, 2 runs (12 atoms): 7 s (75 k-points) and 11 s (252 k-points) on 4 vCPUs (AMD EPYC).", "r²SCAN single point with band energies (12 atoms, 75 k-points, bands at 142 k-points): 6 s on 16 vCPUs (AMD EPYC).", "r²SCAN single point with band energies, 2 runs (12 atoms, 75 k-points, bands at 30 k-points): 6 to 9 s each on 4 vCPUs (AMD EPYC).", "r²SCAN+SOC single point with band energies, 5 runs (12 atoms, 75 k-points): from 5 s (bands at 14 k-points) to 29 s (bands at 119 k-points) on 16 vCPUs, summing to 77 s.", "Gaussian-process model of a hybrid's correction to the bands, 3 runs: 2 s each on 4 vCPUs (AMD EPYC), summing to 6 s.", "HSE06+SOC single point with band energies, 2 runs (12 atoms, 32 k-points, light settings): 40 s (bands at 18 k-points) and 41 s (bands at 14 k-points) on 16 vCPUs (AMD EPYC).", "BoltzTraP2, band interpolation and Boltzmann transport (12 atoms, 11 bands, 284 irreducible k-points): 7 s on 4 vCPUs (AMD EPYC).", "BoltzTraP2, band interpolation and search for valleys (12 atoms, 11 bands, 284 irreducible k-points): 3 s on 4 vCPUs (AMD EPYC).", "Together these used 47 vCPU-minutes."]}}